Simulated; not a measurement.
{"material": "amorphous Si₇₆Mg₂₄ oxide", "nominal_atomic_percent": {"Mg": 8.7, "O": 63.77, "Si": 27.54}, "how_its_cells_were_made": "The learned potential PET-MAD-S 1.6 cooled 6 melts of about 101 atoms (starting temperature 4000 to 4500 K) at 88 to 99 K/ps, with its pressure corrected to DFT's, to 45% of their starting temperature, and then to 300 K in a few ps. VASP, in r²SCAN+rVV10 without spin, then relaxed each glass's atoms and volume at 0 K. Springs kept the hot anions from pairing. So fast a quench leaves more disorder than a real glass has, and the composition may really crystallise or unmix.", "cell": "Number 6 of 6. One cell's values scatter about the glass's.", "atoms_in_the_cell": {"Mg": 9, "O": 65, "Si": 28}, "structure": {"method": "A learned potential's quench, last relaxed in r²SCAN+rVV10 by our DFT code.", "cubic_cell_side_angstrom": 11.331, "positions_angstrom": {"Mg": [[7.52, 8.91, 7.56], [0.71, 8.06, 11.15], [2.89, 7.21, 8.73], [6.41, 2.57, 10.74], [4.7, 9.49, 6.69], [4.31, 1.45, 9.91], [1.02, 8.51, 6.45], [10.41, 2.34, 10.14], [10.55, 2.5, 7.28]], "O": [[7.53, 2.51, 3.75], [6.89, 6.19, 0.14], [0.47, 10.54, 1.33], [10.87, 9.59, 10.51], [4.29, 6.2, 10.69], [11.0, 3.8, 2.83], [3.29, 5.01, 8.74], [4.91, 0.74, 2.95], [10.25, 0.88, 6.44], [8.29, 7.51, 5.32], [0.51, 2.04, 8.72], [6.02, 7.27, 3.93], [1.01, 1.47, 2.65], [6.49, 5.54, 5.73], [2.77, 8.8, 5.48], [5.2, 10.28, 0.99], [5.68, 8.37, 10.51], [5.08, 7.43, 1.55], [3.44, 9.01, 8.07], [6.14, 10.39, 7.75], [7.98, 0.26, 2.51], [7.49, 3.18, 6.31], [11.09, 7.45, 9.45], [5.12, 1.44, 0.39], [0.66, 2.77, 5.0], [3.18, 2.31, 8.53], [1.91, 1.15, 6.64], [6.1, 1.49, 9.07], [8.36, 0.31, 8.15], [0.75, 6.3, 0.52], [9.99, 1.52, 3.76], [5.17, 3.91, 7.34], [3.09, 1.93, 4.43], [9.16, 9.52, 3.73], [10.88, 8.24, 5.29], [10.19, 0.78, 11.16], [2.68, 3.68, 6.43], [4.13, 10.91, 5.16], [5.49, 1.86, 5.3], [0.12, 9.51, 7.89], [6.05, 8.05, 6.5], [2.34, 8.68, 10.27], [7.76, 0.64, 5.59], [2.07, 10.5, 3.46], [6.92, 10.69, 10.24], [4.3, 10.61, 9.99], [2.18, 11.29, 9.05], [4.36, 9.16, 3.31], [1.37, 6.79, 7.55], [8.91, 8.77, 8.82], [2.38, 4.32, 11.16], [4.77, 3.54, 10.3], [7.51, 5.07, 8.08], [11.07, 3.77, 0.2], [9.13, 5.22, 1.32], [9.26, 9.87, 1.13], [0.63, 5.05, 9.45], [10.15, 5.67, 7.67], [8.85, 9.81, 6.27], [9.07, 5.71, 10.04], [9.08, 2.59, 1.62], [7.81, 3.71, 10.98], [9.51, 3.36, 8.67], [2.91, 0.3, 1.25], [6.98, 9.13, 2.39]], "Si": [[4.54, 0.39, 1.41], [3.73, 4.7, 10.35], [9.04, 4.9, 8.63], [0.15, 6.24, 8.44], [1.82, 1.3, 8.25], [5.6, 9.96, 10.79], [8.17, 5.21, 11.3], [6.85, 0.11, 8.75], [8.34, 10.0, 2.45], [9.41, 8.72, 5.12], [10.04, 3.9, 1.52], [8.63, 1.68, 2.88], [5.63, 8.31, 2.78], [6.64, 4.43, 6.88], [3.23, 9.74, 4.31], [5.52, 7.02, 0.07], [0.01, 2.37, 3.54], [4.43, 1.02, 4.44], [2.95, 9.86, 9.35], [10.46, 10.66, 0.34], [6.72, 7.11, 5.37], [7.09, 2.04, 5.24], [10.46, 8.95, 8.99], [3.63, 3.74, 7.74], [0.86, 4.95, 11.06], [2.11, 2.39, 5.6], [1.59, 0.03, 2.17], [8.92, 0.09, 6.62]]}}, "density": {"method": "The volume that VASP's r²SCAN+rVV10 gave after the learned potential's quench.", "known_error": "It was 4% from the measured density (root mean square) in 45 oxide glasses and dense films.", "g_per_cm3": 2.33}, "thermal_conductivity": {"method": "Calculated by the harmonic theory of Allen and Feldman, in r²SCAN+rVV10 without spin, by our plane-wave PAW DFT code. That relaxed the cell's atoms again at its volume, to 0.003 eV/Å, and found its force constants by perturbation theory, at 500 eV and Γ. They were interpolated to 4×4×4 wavevectors, with the long-ranged forces of the Born charges. A mode's diffusivity sums its couplings to the others by the heat flux, and we gave that sum's delta function a Gaussian's standard deviation of 1.4 meV, which is four spacings of the lower half of the modes. The modes have Bose–Einstein statistics, and the structure is frozen at every temperature. Anharmonicity, the long free paths of sound waves, any electrons' heat and a film's interfaces are left out.", "known_error": "It usually reads low, and it failed its check on films. For about 55 bulk oxide glasses at room temperature, it gave a median 0.8 of the measured value, and 0.65 to 1.1 for eight in ten. About a quarter of those were measured as diffusivities, which we multiplied by our own heat capacities. For 19 oxide and nitride films the median was 0.8 too, but that range was 0.5 to 1.6, and it predicted the changes between one laboratory's films no better than assuming none. In–Zn and In–Ga–Zn oxides read 0.45 to 0.75, and no oxide of Hf or Zr could be checked. Other temperatures are nearly unchecked, and the cold values can be much lower still, as Si₃N₄'s was at 100 K.", "at_300_k_w_per_m_k": 0.898, "along_x_y_and_z_at_300_k_w_per_m_k": [0.954, 0.822, 0.918], "by_temperature_w_per_m_k": {"100 K": 0.445, "150 K": 0.624, "200 K": 0.747, "250 K": 0.834, "300 K": 0.898, "400 K": 0.984, "500 K": 1.04, "600 K": 1.07}}, "dielectric_response": {"method": "Perturbation theory in r²SCAN+rVV10 by our DFT code, on a shifted 2×2×2 mesh, with the ions' part from the harmonic modes at Γ. One soft mode can dominate that part in a cell.", "known_error": "These weren't themselves checked against measurements. In 356 oxide cells both constants were a median 2% above those of a method in VASP, whose static constant erred by about 25% against measured oxides. That one was 1.6 to 1.8 times too high for five of nine films with much La or Zr, and only 0.4 to 0.6 of the four highest measured constants, those of Nb₂O₅, SrTa₂O₆, LaLuO₃ and a bismuth borate.", "electronic_dielectric_constant": 2.24, "static_dielectric_constant": 4.75, "mean_born_charges_e": {"Mg": 1.98, "O": -1.62, "Si": 3.13}}, "run_times": ["r²SCAN+rVV10 relaxation, perturbation theory with a field and Allen–Feldman sums in our DFT code (102 atoms): 438 s on 16 vCPUs (AMD EPYC)."]}